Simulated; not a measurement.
{"formula": "Y4MgSe5", "space_group": "I4/m", "property": "electric field gradients and quadrupole couplings", "method": {"name": "r²SCAN", "program": "dft", "known_error": "In our tests on 74 crystals, 83 quadrupole couplings of various elements lay typically 10% from the measured ones, and within 25% four times in five, though small ones can be far off."}, "notes": ["The gradients are for atoms at rest. Vzz is the tensor's principal value of largest size. A coupling is the size of eQVzz/h, for the isotope's tabulated quadrupole moment Q (Stone, IAEA, INDC(NDS)-0833, 2021). A site's number counts its element's sites in the structure's order."], "caution": "Some of these results are doubtful; see the notes after them.", "values": {"sites": {"Y": {"Vzz_1e21_V_per_m2": 1.17, "asymmetry": 0.08}, "Mg": {"Vzz_1e21_V_per_m2": 0.59, "asymmetry": 0.0, "Vzz_axis": "along c (towards a neighbouring Se)", "isotope": "25Mg", "quadrupole_coupling_size_MHz": 2.84, "highest_NQR_line_MHz": 0.851}, "Se1": {"Vzz_1e21_V_per_m2": 3.84, "asymmetry": 0.0}, "Se2": {"Vzz_1e21_V_per_m2": 3.21, "asymmetry": 0.11}}}, "structure": {"cell": {"a": 9.033, "c": 5.72}, "sites": [["Y", "8h", 0.1958, 0.4037, 0], ["Mg", "2a", 0, 0, 0], ["Se", "2b", 0, 0, 0.5], ["Se", "8h", 0.0965, 0.7158, 0]], "relaxed_in": "r²SCAN", "starting_structure": "a calculated one from the Alexandria database"}, "ground_state": {"method": "r²SCAN", "program": "dft", "energy_above_hull_meV_per_atom": 83, "magnetic_order": "none"}, "notes_on_the_results": {"notes": ["At Y, Se1 and Se2, a coarser mesh of k-points may change the gradient by up to a quarter, or by 0.04 × 10²¹ V/m² where it is small."]}, "run_times": {"this_property": ["r²SCAN single point with electric field gradients, 2 runs (10 atoms): 12 s (2,048 k-points) and 13 s (864 k-points) on 16 vCPUs (AMD EPYC)."]}}